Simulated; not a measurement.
{"formula": "MnPt8Zn2", "space_group": "C2/m", "property": "Bader charges", "method": {"name": "r²SCAN, with Bader's analysis of the density", "program": "our DFT code", "known_error": "In our tests on over 100 crystals, our DFT code's and VASP's mean charges of an element differed by 0.01 e in the median, and by about 0.3 e at most, in perchlorates, where our DFT code's match a calculation with all the electrons."}, "notes": ["Sites are numbered by element in the order of the structure's list, and are given only where an element's atoms differ by 0.05 e or more.", "A Bader charge is not an oxidation state: in a salt it's usually smaller, and in an alloy it also counts how the atoms share the space.", "Our own script averages the atoms' charges, and gives any maximum of the density on a bond between two like atoms of a non-metal or metalloid to those atoms.", "Electrons between the atoms, as in an electride, count as an atom's unless the density has a maximum there.", "The values leave out spin–orbit coupling.", "The remaining notes are on the crystal's structure and ground state.", "r²SCAN can give a metal moments that are too large, or that the real one lacks, and can choose the wrong order."], "structure": {"cell": {"a": 13.972, "b": 3.935, "c": 6.202, "beta": 106.46}, "sites": [["Mn", "2a", 0, 0, 0], ["Pt", "4i", 0.0971, 0, 0.4549], ["Pt", "4i", 0.1803, 0, 0.919], ["Pt", "4i", 0.3605, 0, 0.8076], ["Pt", "4i", 0.4537, 0, 0.2749], ["Zn", "4i", 0.2742, 0, 0.3561]], "relaxed_in": "r²SCAN", "starting_structure": "a calculated one from the Alexandria database"}, "values": {"mean_charges_e": {"Mn": 1.12, "Pt": -0.32, "Zn": 0.73}, "charges_of_unlike_sites_e": {"Pt1": -0.34, "Pt2": -0.31, "Pt3": -0.37, "Pt4": -0.27}, "mean_basin_volumes_Å3": {"Mn": 9.7, "Pt": 16.7, "Zn": 10.0}}, "ground_state": {"method": "r²SCAN", "program": "our DFT code", "energy_above_hull_meV_per_atom": 52, "magnetic_order": "antiferromagnetic"}, "run_times": {"this_property": ["Our DFT code, r²SCAN single point with Bader charges (22 atoms, 300 k-points, spin-polarised): 99 s on 16 vCPUs (Intel Xeon)."]}}